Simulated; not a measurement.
{"formula": "Au6GaGe", "space_group": "P-1", "property": "electric field gradients and quadrupole couplings", "method": {"name": "r²SCAN", "program": "dft", "known_error": "These runs use's own PAW data, which differ from the ground state's."}, "notes": ["The gradients are for atoms at rest. Vzz is the tensor's principal value of largest size. A coupling is the size of eQVzz/h, for the isotope's tabulated quadrupole moment Q (Stone, IAEA, INDC(NDS)-0833, 2021). A site's number counts its element's sites in the structure's order.", "Spin–orbit coupling is left out, which can move the gradients at and beside Au. In our tests it moved some heavy elements' by next to nothing, and Bi's in Bi₂Se₃ by over half.", "The remaining notes are on the crystal's structure and ground state.", "The crystal's structure is within 0.1 Å of space group C2/m."], "caution": "Some of these results are doubtful; see the notes after them.", "values": {"sites": {"Au1": {"Vzz_1e21_V_per_m2": -14.8, "asymmetry": 0.65, "Vzz_axis": "towards a neighbouring Au", "isotope": "197Au", "quadrupole_coupling_size_MHz": 196, "highest_NQR_line_MHz": 105}, "Au2": {"Vzz_1e21_V_per_m2": 6.69, "asymmetry": 0.7, "Vzz_axis": "at 28° to its shortest bond (to Ga)", "isotope": "197Au", "quadrupole_coupling_size_MHz": 88.5, "highest_NQR_line_MHz": 47.7}, "Au3": {"Vzz_1e21_V_per_m2": -15.1, "asymmetry": 0.62, "Vzz_axis": "towards a neighbouring Au", "isotope": "197Au", "quadrupole_coupling_size_MHz": 199, "highest_NQR_line_MHz": 106}, "Ga": {"Vzz_1e21_V_per_m2": -8.27, "asymmetry": 0.43, "isotope": "69Ga", "quadrupole_coupling_size_MHz": 34.2, "highest_NQR_line_MHz": 17.6}, "Ge": {"Vzz_1e21_V_per_m2": -6.05, "asymmetry": 0.09, "isotope": "73Ge", "quadrupole_coupling_size_MHz": 28.7, "highest_NQR_line_MHz": 4.78}}}, "structure": {"cell": {"a": 5.079, "b": 5.098, "c": 6.455, "alpha": 111.48, "beta": 111.46, "gamma": 90.83}, "sites": [["Au", "2i", 0.1049, 0.6729, 0.2464], ["Au", "2i", 0.2836, 0.2894, 0.4901], ["Au", "2i", 0.3321, 0.8995, 0.7533], ["Ga", "1a", 0, 0, 0], ["Ge", "1e", 0.5, 0.5, 0]], "relaxed_in": "r²SCAN", "starting_structure": "a calculated one from the Alexandria database"}, "ground_state": {"method": "r²SCAN", "program": "dft", "energy_above_hull_meV_per_atom": 73, "magnetic_order": "none"}, "notes_on_the_results": {"notes": ["By Löwdin's projections in the DFT code, Au1's d orbitals hold 9.68 electrons, and dxy + dx²−y² − (dxz + dyz)/2 − dz² is +0.01, with z along the axis of Vzz; Au2's d orbitals hold 9.73 electrons, and dxy + dx²−y² − (dxz + dyz)/2 − dz² is +0.04, with z along the axis of Vzz; Au3's d orbitals hold 9.68 electrons, and dxy + dx²−y² − (dxz + dyz)/2 − dz² is +0.01, with z along the axis of Vzz. These counts move charge from anions to cations, so they compare only between sites with like neighbours, and to about 0.03 electron. A positive imbalance makes Vzz more positive, but uneven p orbitals, which aren't counted, often outweigh it.", "The gradient at Au1, Au2 and Au3 is less sure than the known error says. Those of linear gold(I) were 11 to 38% too small, and those of square-planar gold(III) up to 1.9 mm/s off, most of all where the measured one is near zero.", "At Ga and Ge, a coarser mesh of k-points may change the gradient by up to a quarter, or by 0.04 × 10²¹ V/m² where it is small."]}, "run_times": {"this_property": ["r²SCAN single point with electric field gradients (8 atoms, 2,912 k-points): 73 s on 16 vCPUs (Intel Xeon).", "r²SCAN single point with electric field gradients on a coarser k-mesh as a check (8 atoms, 1,540 k-points): 72 s on 16 vCPUs (Intel Xeon).", "r²SCAN single point (8 atoms, 720 k-points): 26 s on 16 vCPUs (AMD EPYC).", "Together these used 46 vCPU-minutes."]}}